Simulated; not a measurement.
{"formula": "La2FeGaO6", "space_group": "P2_1/c", "property": "lattice thermal conductivity", "of": {"temperature_K": 300}, "method": {"name": "the phonons' Boltzmann equation with three-phonon, four-phonon and isotope scattering but none by spins, and wave-like tunnelling between branches, on forces from r²SCAN+U", "program": "The DFT code, phono3py 4.13 and FourPhonon 1.3, with our own scripts for the force constants", "known_error": "In our test of r²SCAN near 300 K on 44 crystals that are bonded in three dimensions, it lay typically 13% above single crystals' measured values and 50% above polycrystals', and one in ten was off by a factor of 2. None of those was a metal or a magnet, or held hydrogen."}, "notes": ["The crystal is taken as perfectly ordered, and any mixing of its elements on one kind of site, as in a solid solution, would usually lower the conductivity, and greatly if their masses differ widely.", "The conductivity is a mean over directions, for the perfect lattice as it is at 0 K, whether or not that survives to this temperature.", "The force constants were fitted to the forces in 36 randomly displaced supercells, with Born charges found by perturbation theory with PBEsol+U, on the crystal as relaxed in that, with a U of 3.5 eV on Fe.", "The strongest bonds set the cubic forces' share, which says little of a loosely held atom.", "The carriers' medians are weighted by the heat that each mode carries, and that of the free path needn't be the product of the other two. These medians follow whichever modes still carry the heat, so more scattering can raise them.", "Branches are counted from the lowest at each wavevector.", "The phonons' mesh has 405 wavevectors, and a listed mode's share of the heat is that of all its equivalent wavevectors together. The modes nearest Γ also stand for the longer waves that the mesh misses, so their shares, and those of the lowest frequencies, depend on the mesh.", "Tunnelling between branches is in the conductivity, and is left out of the shares of the heat and of the medians.", "The heat capacity and the diffusivity too are the vibrations' alone.", "Wavevectors q are in the reciprocal axes of the conventional cell.", "The remaining notes are on the crystal's structure and ground state.", "In our tests on oxides, the gap in r²SCAN with a U missed measured ones by 0.5 eV on average, and was about as often too wide as too narrow.", "r²SCAN+U can choose the wrong magnetic order, or give one to a crystal that really has none."], "values": {"conductivity_W_per_m_K": 4.8, "conductivity_by_axis_W_per_m_K": {"a": 5.4, "b": 4.4, "c": 4.7}, "principal_conductivities_W_per_m_K": [4.4, 4.5, 5.4], "isotopically_pure_conductivity_W_per_m_K": 4.8, "conductivity_in_100_nm_grains_W_per_m_K": 3.1, "conductivity_by_axis_within_one_100_nm_grain_W_per_m_K": {"a": 3.4, "b": 3.1, "c": 3.1}, "frequency_below_which_heat_is_carried_in_100_nm_grains_cm-1": {"50%": 68, "90%": 311}, "percent_of_heat_by_the_lowest_three_branches_in_100_nm_grains": 58, "lattice_thermal_diffusivity_mm2_per_s": 1.7, "isochoric_heat_capacity_MJ_per_m3_K": 2.8, "heat_carriers": {"median_free_path_nm": 60, "median_speed_km_per_s": 3.1, "median_lifetime_ps": 13, "percent_of_heat_capacity_that_carries_half_the_heat": 0.32}, "frequency_below_which_heat_is_carried_cm-1": {"50%": 55, "90%": 239}, "percent_of_heat_by_frequency_cm-1": {"0 to 50": 36, "50 to 100": 43, "100 to 150": 4, "150 to 200": 4, "200 to 250": 4, "250 to 300": 3, "300 to 350": 2, "over 350": 5}, "percent_of_heat_by_branch": {"1": 21, "2": 29, "3": 23, "4": 1, "5": 3, "6": 2, "7 to 60": 21}, "modes_that_carry_the_most_heat": [{"branch": 3, "at": "q = (1/9, 0, −1/5)", "equivalent_wavevectors": 2, "frequency_cm-1": 51, "speed_km_per_s": 6.4, "lifetime_ps": 39, "percent_of_heat": 5.9}, {"branch": 3, "at": "q = (1/9, 0, 0)", "equivalent_wavevectors": 2, "frequency_cm-1": 55, "speed_km_per_s": 6.4, "lifetime_ps": 36, "percent_of_heat": 5.7}, {"branch": 2, "at": "q = (0, 1/9, 0)", "equivalent_wavevectors": 2, "frequency_cm-1": 25, "speed_km_per_s": 3.7, "lifetime_ps": 76, "percent_of_heat": 3.4}, {"branch": 2, "at": "q = (1/9, 1/9, −1/5)", "equivalent_wavevectors": 4, "frequency_cm-1": 36, "speed_km_per_s": 3.4, "lifetime_ps": 35, "percent_of_heat": 2.5}, {"branch": 3, "at": "q = (1/9, 1/9, −1/5)", "equivalent_wavevectors": 4, "frequency_cm-1": 63, "speed_km_per_s": 5.6, "lifetime_ps": 12, "percent_of_heat": 2.4}, {"branch": 2, "at": "q = (1/9, 0, −1/5)", "equivalent_wavevectors": 2, "frequency_cm-1": 26, "speed_km_per_s": 3.5, "lifetime_ps": 53, "percent_of_heat": 2.4}, {"branch": 1, "at": "q = (0, 0, 1/5)", "equivalent_wavevectors": 2, "frequency_cm-1": 31, "speed_km_per_s": 3.5, "lifetime_ps": 48, "percent_of_heat": 2.4}, {"branch": 2, "at": "q = (1/9, 1/9, 0)", "equivalent_wavevectors": 4, "frequency_cm-1": 36, "speed_km_per_s": 3.2, "lifetime_ps": 36, "percent_of_heat": 2.3}], "heat_capacity_weighted_anharmonic_linewidth_percent_of_frequency": 3.1, "cubic_forces_at_classical_thermal_displacements_percent_of_harmonic": 14, "four_phonon_percent_of_heat_carrying_phonons_scattering": 6, "tunnelling_percent_of_conductivity": 12}, "structure": {"cell": {"a": 5.545, "b": 5.55, "c": 9.595, "beta": 125.24}, "sites": [["La", "4e", 0.2567, 0.0281, 0.7502], ["Fe", "2a", 0, 0, 0], ["Ga", "2d", 0.5, 0, 0.5], ["O", "4e", 0.178, 0.0131, 0.2522], ["O", "4e", 0.262, 0.7172, 0.0397], ["O", "4e", 0.3224, 0.2211, 0.0398]], "relaxed_in": "r²SCAN+U (U = 2.5 eV on Fe)", "starting_structure": "a calculated one from the Materials Project"}, "ground_state": {"method": "r²SCAN+U", "program": "dft", "energy_above_hull_meV_per_atom": 11, "magnetic_order": "antiferromagnetic"}, "notes_on_the_results": {"notes": ["The direction of the lowest principal value lies along b.", "The forces are those of the antiferromagnetic state that was calculated, at 0 K. Its spins then have less symmetry than the crystal, so the fit averages the force constants over their domains, and misses the harmonic forces by 0.3%. Heat that the spins carry is left out, and so is their scattering of phonons. That scattering would lower the lattice's part, above all where the spins are disordered. In our test at 300 K, MnF₂, MnO and MnTe, and NiO and Fe₂O₃ with a U, came out at 0.7 to 1.4 times their measured conductivities, but Cr₂O₃ at 3.4 times.", "The conductivity would be 6% higher without four-phonon scattering, and unchanged in the relaxation-time approximation.", "Our own correction for the longest sound waves, which phono3py's mesh samples poorly, gives 17% of the conductivity.", "The grains' walls are taken to scatter every phonon. The conductivity in grains includes 0.57 W/(m K) of tunnelling, which was calculated again with the walls' scattering added to the modes' widths. The values by axis within one grain include tunnelling.", "Tunnelling isn't calculated again for the mean values without four-phonon scattering and with one isotope of each element, but is held at 0.57 W/(m K).", "By the fitted force constants, the lowest optical mode at Γ is 79 cm⁻¹, moving the atoms mostly along b, with 84% of its kinetic energy on La and 16% on O; and the lowest mode of the waves that double the cell, at q = (0, 0, 1/2), is 64 cm⁻¹, moving the atoms mostly along b, with 76% of its kinetic energy on La and 13% on O. A mode can be low because its atoms are heavy, so these shares needn't show which atom is held most loosely.", "A separate calculation of its harmonic spectrum, by frozen waves, found no imaginary mode at its own wavevectors."]}, "run_times": {"this_property": ["Drawing of randomly displaced supercells: 3 s on 4 vCPUs (AMD EPYC).", "r²SCAN+U single point, 40 runs (spin-polarised): from 38 s (120 atoms, 4 k-points) to 2.1 min (200 atoms, 4 k-points) on 16 vCPUs, summing to 44 min.", "PBEsol+U single point, 2 runs (40 atoms, spin-polarised): 16 s (16 k-points) and 39 s (90 k-points) on 16 vCPUs (AMD EPYC).", "PBEsol+U relaxation (40 atoms, 16 k-points, spin-polarised, 6 steps): 29 s on 16 vCPUs (AMD EPYC).", "PBEsol+U single point with band energies, 3 runs (40 atoms, 90 k-points, spin-polarised): from 39 s (bands at 17 k-points) to 80 s (bands at 93 k-points) on 16 vCPUs (AMD EPYC), summing to 2.9 min.", "PBEsol+U DFPT permittivity and Born charges with their ground state (40 atoms, 36 k-points, further k-points of its own for the field's response, spin-polarised): 2.6 min on 16 vCPUs (AMD EPYC).", "phono3py and FourPhonon, phonon Boltzmann transport with three-phonon scattering and randomly sampled four-phonon processes, after a fit of force constants to given forces (20 atoms, 405 three-phonon q-points): 5.9 min on 16 vCPUs (AMD EPYC).", "Together these used 15 vCPU-hours."]}}